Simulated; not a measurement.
{"formula": "CsGa3S5", "space_group": "P2_1/c", "property": "spin–orbit splittings at the band edges", "method": {"name": "r²SCAN with spin–orbit coupling", "program": "dft", "known_error": "In our tests on 11 semiconductors with no atom heavier than tellurium, r²SCAN's split-off energies were typically 5% under the measured ones (in Carrier and Wei, arXiv:cond-mat/0403409), while its gaps are usually too narrow, and its spin splittings have had only one test against measurement (Sakano et al., arXiv:1205.3005)."}, "notes": ["The bands, and so the gap, were made self-consistent with spin–orbit coupling, with no atom moved.", "The crystal has an inversion, which with time reversal keeps every level twofold, so no band's spins are split.", "Coordinates of k are in the reciprocal axes of the conventional cell.", "The remaining notes are on the crystal's structure and ground state.", "The gap in r²SCAN+rVV10 is typically 20 to 30% too narrow, by our tests."], "values": {"r²SCAN_gap_without_the_coupling_eV": 3.38, "r²SCAN_gap_with_the_coupling_eV": 3.38, "valence_top_at": "zone-boundary point k = (0.5, 0, 0)", "conduction_bottom_at": "Γ", "valence_spin_splitting_meV": 0, "valence_spin_splitting_coefficient_α_eV_Å": 0, "conduction_spin_splitting_meV": 0, "conduction_spin_splitting_coefficient_α_eV_Å": 0}, "structure": {"cell": {"a": 10.623, "b": 12.724, "c": 6.922, "beta": 91.06}, "sites": [["Cs", "4e", 0.1399, 0.0796, 0.3677], ["Ga", "4e", 0.1646, 0.7001, 0.4846], ["Ga", "4e", 0.3687, 0.038, 0.897], ["Ga", "4e", 0.4843, 0.724, 0.262], ["S", "4e", 0.0588, 0.6996, 0.7653], ["S", "4e", 0.1786, 0.534, 0.3713], ["S", "4e", 0.3344, 0.1908, 0.7479], ["S", "4e", 0.3572, 0.7089, 0.9936], ["S", "4e", 0.4543, 0.0505, 0.2118]], "relaxed_in": "r²SCAN+rVV10", "starting_structure": "a calculated one from the Materials Project"}, "ground_state": {"method": "r²SCAN+rVV10", "program": "dft", "energy_above_hull_meV_per_atom": 0, "magnetic_order": "none"}, "notes_on_the_results": {"notes": ["Without the coupling, neither edge is a threefold level that lies clear of the other bands, so no split-off energy is given."]}, "run_times": {"this_property": ["r²SCAN single point (36 atoms, 12 k-points): 21 s on 4 vCPUs (AMD EPYC).", "r²SCAN single point (36 atoms, 54 k-points): 23 s on 16 vCPUs (AMD EPYC).", "r²SCAN single point with band energies, 2 runs (36 atoms, 12 k-points): 15 s (bands at 10 k-points) and 32 s (bands at 53 k-points) on 16 vCPUs (AMD EPYC).", "r²SCAN+SOC single point with band energies (36 atoms, 12 k-points, with a search for the band edges over many further k-points): 43 s on 16 vCPUs (AMD EPYC).", "Together these used 32 vCPU-minutes."]}}